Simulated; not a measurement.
{"formula": "Mg4Se3S", "space_group": "Pmn2_1", "property": "point defect", "of": {"defect": "N on S's site"}, "method": {"name": "r²SCAN+rVV10 supercell at one k-point, searched from several starting structures in PBEsol, corrected for its size, and set against HSE06's band edges", "program": "VASP 6.6.1, with our DFT code for the band edges and the permittivity, and pydefect 0.10.1 for the correction", "known_error": "Twenty-four acceptors' levels were 0.26 eV from measured ones on average, and mostly too deep; formation energies were 0.5 eV off for Schottky and Frenkel pairs, nearly all in halides, and a like calculation of neutral oxygen vacancies was 0.8 eV off."}, "notes": ["Charges from +3 to −1 were calculated, in a supercell of 48 atoms whose images lie 9.8 Å apart. There, at one mean-value k-point, away from Γ, VASP relaxed 15 defect structures with PBEsol, and then, with r²SCAN+rVV10, the best at each charge that the defect held. A relaxation stops, often at its first step in the second functional, once it is predicted to gain under 4 meV more in the first or 8 meV in the second, and that gain is counted. One that runs out of steps may have up to 50 meV left. The size correction (after Kumagai and Oba) uses a static permittivity of 6.4 to 7.0 by axis.", "The remaining notes are on the crystal's structure and ground state.", "The gap in r²SCAN+rVV10 is typically 20 to 30% too narrow, by our tests."], "caution": "Some of these results are doubtful; see the notes after them.", "structure": {"cell": {"a": 8.323, "b": 7.207, "c": 6.699}, "sites": [["Mg", "2a", 0, 0.1541, 0], ["Mg", "2a", 0, 0.8302, 0.4823], ["Mg", "4b", 0.2429, 0.6712, 0.0006], ["Se", "2a", 0, 0.163, 0.6161], ["Se", "4b", 0.2492, 0.3322, 0.1167], ["S", "2a", 0, 0.8316, 0.1162]], "relaxed_in": "r²SCAN+rVV10", "starting_structure": "a calculated one from the Alexandria database"}, "values": {"host_band_gap_eV": 3.86, "stable_charges": [0, -1], "transition_levels": [{"charges": "0/-1", "above_valence_band_eV": 0.8, "below_conduction_band_eV": 3.06}], "formation_energy_with_fermi_level_at_valence_band_top_eV": {"+3": 3.13, "0": 2.33, "-1": 3.13}, "formation_energy_with_fermi_level_in_mid_gap_eV": 1.2, "growth_for_these_energies": {"favours_the_defect": "most", "chemical_potentials_from_elements_at_0_K_eV": {"N": -1.03, "S": -2.48}, "in_equilibrium_with": ["the phases into which the crystal would decompose, in its place", "N₂ gas at 1000 K and 1 bar", "solid MgSe from the Materials Project", "solid Mg₃N₂ from the Materials Project"]}, "unpaired_electrons": {"0": 1, "-1": 0}, "capture_of_a_carrier": {"charge_before": 0, "captures": "electron", "zero_phonon_line_eV": 3.06, "relaxation_energy_eV": 0.5, "mean_phonon_energy_meV": 42, "huang_rhys_factor": 12.0, "classical_barrier_to_nonradiative_capture_eV": 3.29, "emission_peak_if_radiative_eV": 2.56, "emission_width_at_300_K_eV": 0.42}}, "ground_state": {"method": "r²SCAN+rVV10", "program": "our DFT code", "energy_above_hull_meV_per_atom": 29, "magnetic_order": "none"}, "notes_on_the_results": {"notes": ["Aligned by the mean electrostatic potential, HSE06's valence-band top lies 0.36 eV below r²SCAN+rVV10's, and its conduction-band bottom 0.03 eV above r²SCAN+rVV10's, whose gap is 3.47 eV with the supercell's settings. Unless it is said below, a deep level stays put while those edges move, so its depth changes by that edge's shift.", "No positive state was found to be stable in the gap (though the crossing (+3/0) lies only 0.27 eV inside the valence band).", "At a charge of −1, it has 4 Mg at 2.02 Å, where S had 4 Mg at 2.45 Å. At a charge of 0, with one unpaired electron and 64% of the atoms' spin on one N, it has 4 Mg at 2.09 to 2.14 Å, where S had 4 Mg at 2.45 Å.", "These energies put the crystal 29 meV per atom above its competing phases of other formulas, which is within the functional's error, so it is taken as level with them, which narrows the chemical potentials' range or fixes them.", "At a charge of 0 the defect can capture an electron from the conduction-band bottom, which frees 3.06 eV. The atoms then move, by 2.1 amu^½ Å in mass-weighted distance, and give 0.50 eV to phonons, so the emission peaks at 2.56 eV. Of that relaxation, 0.16 eV is the correction for the cell's size, mostly for the ions' polarisation beyond it. The motion and its forces are only those within the cell. By the forces that set off that motion, the phonons' mean energy is 42 meV, and so the Huang–Rhys factor is 12. That makes the band 0.34 eV wide at half its height in the cold, and 0.42 eV at 300 K. The two states' parabolas cross 3.3 eV up, which is the classical barrier to capture without light. Any error in HSE06's gap passes into these energies. Stiff modes rule the phonons' mean energy, so the Huang–Rhys factor is a lower bound. In our tests in GaN, this method's emission peaks were 0.15 to 0.9 eV too low.", "With the Fermi level at the valence-band top, the formation energy is 3.71 eV at a charge of +2. By these runs that charge is never stable, and in a larger cell the defect may not keep it.", "N₂ is taken as no richer than at 1000 K and 1 bar, and all else is at 0 K. With the Fermi level less than 0.73 eV below the conduction-band bottom its energy is below zero, so it would form until it had pushed the Fermi level back.", "The size correction reaches 1.8 eV, so the energy at a charge of +3 is less sure. Only the nearest neighbours are listed, so longer bonds may be left out. HSE06 often makes so wide a gap too narrow, by a few tenths of an eV or, in the widest, by over 2 eV, so levels may lie further from one edge or both than is given, and one just inside the true gap may be missed. The edges' error also passes into the formation energies of charged states, and of those with a shallow or localised carrier.", "The remaining notes are on the crystal's structure and ground state.", "Learned potentials relaxed some other structures of this formula and put them higher, and DFT didn't calculate them, so one may still be lower."]}, "run_times": {"this_property": ["Our DFT code, r²SCAN single point, 2 runs (16 atoms): 16 s (24 k-points) and 39 s (96 k-points) on 4 vCPUs (AMD EPYC).", "Our DFT code, r²SCAN single point with band energies (16 atoms, 24 k-points, bands at 72 k-points): 21 s on 16 vCPUs (AMD EPYC).", "Our DFT code, r²SCAN single point with band energies, 3 runs (16 atoms): from 16 s (24 k-points, bands at 5 k-points) to 25 s (54 k-points, bands at 4 k-points) on 4 vCPUs (AMD EPYC), summing to 60 s.", "Our DFT code, HSE06 single point (16 atoms, 3×3×3 k-mesh): 69 s on 16 vCPUs (AMD EPYC).", "Our DFT code, r²SCAN DFPT Γ-point phonons, permittivity and Born charges with their ground state (16 atoms, 24 k-points, further k-points of its own for the field's response): 83 s on 16 vCPUs (AMD EPYC).", "pydefect, finite-size charge corrections, 19 runs: 2 to 5 s each on 4 vCPUs, summing to 53 s.", "Its runs, timed or not, include those on the perfect crystal, and any on an element, but not those behind its hull of competing phases."]}}